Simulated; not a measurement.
{"material": "A free film of non-polar orthorhombic (Pbcn) HfO2 with (111) faces, 5 layers of cations thick, with its lattice free, bare", "series": ["A free film of non-polar orthorhombic (Pbcn) HfO2 with (111) faces, 5 layers of cations thick, bare. What changes is the strain.", "A free film of HfO2 with faces that come from the fluorite cube's {111}, 5 layers of cations thick, with its lattice free, bare. What changes is the phase and its face.", "A free film of a compound in the phase non-polar orthorhombic (Pbcn) with (111) faces, 5 layers of cations thick, with its lattice free, bare. What changes is the compound."], "method": "Plane-wave PAW DFT in VASP 6.6.1, with static nuclei and a 600 eV cutoff, on a neutral periodic film of Hf20O40 with 14 Å of vacuum and a dipole correction. It was cut from the crystal's r²SCAN+rVV10 structure (indexed on a cell of 4.899, 5.708 and 5.204 Å at 90.0°, 90.0° and 90.0°), with a face of 7.148 × 7.523 Å at 116.5°. Energies are on a 1×2 k-mesh that is shifted off Γ. Levels are on a 2×2 one with Γ, which can miss a band's edge, and so are HSE06's energies, as differences from r²SCAN+rVV10's. One-shot HSE06 is HSE06's energy and levels on r²SCAN+rVV10's orbitals, without self-consistency. There is no vibrational energy, substrate or electrode. It began as the film that was found at that lattice with the help of the learned potential PET-MAD, whose search is in its own record, and r²SCAN+rVV10 then relaxed its atoms and its face's cell, with steps from PET-MAD. Areas are those before that, and its bonds are compared with the crystal's with that strain undone. That ended out of its phase, so it also freed 1 other form from that lattice. This one ended lowest, and came from the first start. Every atom was free, with no symmetry. The other functionals' values are single points on that structure and on its crystal's. Quantum ESPRESSO's are from its version 7.5, on PseudoDojo's norm-conserving files at 90 Ry. By our own marks, a film keeps its phase if at most a twentieth of its middle layers' bonds break, as few are new, and as vectors they lie within 0.35 Å of the crystal's on average. A bond that moves by over 1.2 Å counts as broken.", "known_errors": ["r²SCAN+rVV10's bare surface energies, as means over Wulff shapes, against 17 measured on oxides, nearly all by calorimetry on powders: 28% off on average (our mark is 25%), and 7 are too large in size; the changes between them are 79% off (mark 50%), and 37 of 49 go the right way. This missed our marks. The measurements disagree too: monoclinic ZrO2 has 3.45 J/m² by its heat of solution (Radha et al., 2009), and 1.93 by that of adsorbing water (Drazin and Castro, 2015).", "r²SCAN+rVV10's shifts of the outer atoms, against 18 from diffraction on TiO2, Al2O3, MgO and ZnO: 64% off on average (our mark is 40%), and 12 are too large in size; 16 of 18 have the right sign. This missed our marks.", "The crystals' ionisation energies in HSE06, one-shot or self-consistent, against 9 from photoemission on oxides and GaN: 7% off on average (our mark is 10%), and 3 are too large in size; the changes between them are 71% off (mark 50%), and 24 of 27 go the right way. This missed our marks.", "A search with twice the effort, from another seed, found a lower form, by over 0.02 J/m², in 0 of 40 bare films that keep their phase. The largest gain was 0.00 J/m², or 0% of their mean surface energy.", "The records give the forms so found, but a film with no such start may have missed as much.", "In PBEsol, Quantum ESPRESSO's energies for each area differ from VASP's by 1.1% on average, in 82 of our bare films.", "On average over the 348 of our bare HfO2 films that had both, one-shot HSE06 differs from self-consistent HSE06 by 0.3% in the energy for each area, +0.05 eV (+0.6%) in the ionisation energy and +0.13 eV (+2.5%) in the gap.", "Another code, our DFT code, with its own PAW files, puts the polar, antipolar and tetragonal crystals' r²SCAN+rVV10 energies over the monoclinic's within 2.1 meV per cation of VASP's, and within 3.5%."], "doubts": ["Some of these results are doubtful; see the notes after them."], "thickness_at_the_crystal's_density_nm": 1.51, "r²SCAN+rVV10_phase": "Of the 42 bonds that its middle has as cut, it has broken 0, and it has made 6 new. As vectors they lie 0.46 Å from the crystal's. The coordination there is 6.7. So it has left its phase, as it was cut. Of the compound's crystals that we calculated, each turned and strained to fit, the nearest to its middle is monoclinic (P2₁/c), with the atoms a root-mean-square 0.08 Å off, and the next is non-polar orthorhombic (Pbcn), at 0.39 Å.", "energies": {"about": "The film's energy over that of its crystal, for the area of its two faces, so it's their mean.", "excess_energy_J_per_m2": {"r²SCAN+rVV10": 1.284, "r²SCAN": 1.143, "PBEsol": 0.917, "LDA": 0.943, "one-shot HSE06": 1.085, "PBEsol in Quantum ESPRESSO": 0.966, "spread_as_percent_of_the_main_value": 29}, "the_compound's_usual_phase": "monoclinic (P2₁/c)", "the_film's_energy_over_that_phase's_crystal_meV_per_cation": {"r²SCAN+rVV10": 505.8, "r²SCAN": 436.0, "PBEsol": 408.4, "LDA": 467.9, "one-shot HSE06": 391.4}, "its_own_crystal's_part_of_that_meV_per_cation": {"r²SCAN+rVV10": 120.4, "r²SCAN": 92.7, "PBEsol": 133.1, "LDA": 184.9, "one-shot HSE06": 65.4}}, "r²SCAN+rVV10_stress": {"principal_strains_percent": [2.77, -3.85], "energy_gained_by_freeing_the_lattice_meV_per_cation": 127.1}, "levels_eV": {"the_top's_vacuum_over_the_bottom's": {"r²SCAN+rVV10": -0.01, "r²SCAN": -0.01, "PBEsol": -0.01, "LDA": -0.01}, "about_the_edges": "Against the vacuum beside each face. The film's own edges are its last filled and first empty levels, wherever in the film they lie.", "the_film's_own_edges": {"r²SCAN+rVV10": {"top": {"ionisation_energy": 7.24, "electron_affinity": 2.66}, "bottom": {"ionisation_energy": 7.25, "electron_affinity": 2.66}, "gap": 4.58}, "one-shot HSE06": {"top": {"ionisation_energy": 7.99, "electron_affinity": 2.19}, "bottom": {"ionisation_energy": 8.0, "electron_affinity": 2.2}, "gap": 5.8}}}, "r²SCAN+rVV10_structure": {"about": "Coordinations are Hoppe's effective ones, with their weighted bond lengths. An anion's charge is Bader's, with its hydrogens'. A face's anions are those down to 1.2 Å under its outer layer of cations.", "space_group_within_0.05_A": "P-1", "its_cut_leaves_two_like_faces": true, "the_crystal": {"coordination": 5.9, "bond_A": 2.081, "bader_charge_e": 2.67, "anions": ["8 O on 3 cations at 2.09 Å, -1.33 e"]}, "layers_of_cations_from_the_top": {"coordination": [5.6, 6.7, 6.7, 6.7, 5.6], "bond_A": [2.093, 2.112, 2.112, 2.112, 2.093], "bader_charge_e": [2.62, 2.65, 2.65, 2.65, 2.62]}, "spacings_between_them_A": [2.83, 2.849, 2.849, 2.83], "their_changes_from_the_crystal's_percent": [-6.5, -5.8, -5.8, -6.5], "each_face's_anions_and_any_foreign_ones_inside": {"top": ["2 O on 2 cations at 1.98 Å, -1.26 e", "4 O on 3 cations at 2.13 Å, -1.33 e", "2 O on 4 cations at 2.19 Å, -1.34 e"], "bottom": ["2 O on 2 cations at 1.98 Å, -1.26 e", "4 O on 3 cations at 2.13 Å, -1.33 e", "2 O on 4 cations at 2.19 Å, -1.34 e"]}, "cell_A": [[7.127, 0.235, 0.0], [-3.126, 6.568, 0.0], [0.0, 0.0, 27.6]], "fractional_positions": {"O": "0.1429 0.0082 0.7460; 0.5042 0.9048 0.7368; 0.9506 0.2927 0.7342; 0.5249 0.4068 0.7273; 0.2964 0.5802 0.6876; 0.8988 0.7084 0.6857; 0.3606 0.0888 0.6687; 0.7275 0.9894 0.6644; 0.7658 0.3430 0.6443; 0.1296 0.2467 0.6372; 0.5831 0.6155 0.6290; 0.1781 0.7570 0.6219; 0.9406 0.9185 0.5840; 0.5381 0.0653 0.5769; 0.9924 0.4279 0.5698; 0.3475 0.3297 0.5612; 0.4124 0.6891 0.5425; 0.7649 0.5858 0.5348; 0.2186 0.9462 0.5243; 0.8175 0.0936 0.5184; 0.5749 0.2587 0.4816; 0.1738 0.4062 0.4757; 0.6276 0.7666 0.4652; 0.9801 0.6633 0.4575; 0.0451 0.0226 0.4388; 0.4000 0.9244 0.4302; 0.8544 0.2870 0.4231; 0.4518 0.4339 0.4160; 0.2145 0.5953 0.3781; 0.8094 0.7368 0.3710; 0.2628 0.1056 0.3628; 0.6268 0.0094 0.3558; 0.6651 0.3630 0.3356; 0.0319 0.2635 0.3313; 0.4937 0.6440 0.3142; 0.0961 0.7721 0.3123; 0.8676 0.9455 0.2727; 0.4419 0.0597 0.2659; 0.8884 0.4475 0.2632; 0.2496 0.3442 0.2540", "Hf": "0.2071 0.2632 0.7111; 0.6710 0.2005 0.7091; 0.2079 0.8245 0.7028; 0.6161 0.7125 0.6999; 0.8594 0.6108 0.6102; 0.2916 0.5376 0.6059; 0.8241 0.1349 0.6007; 0.2634 0.0653 0.5962; 0.4951 0.9494 0.5047; 0.9294 0.8736 0.5025; 0.4630 0.4788 0.4975; 0.8973 0.4029 0.4953; 0.1291 0.2871 0.4038; 0.5684 0.2174 0.3993; 0.1009 0.8147 0.3941; 0.5331 0.7416 0.3898; 0.7764 0.6398 0.3001; 0.1846 0.5278 0.2972; 0.7215 0.1518 0.2909; 0.1853 0.0892 0.2889"}}, "notes_on_the_results": {"doubts": ["This film has left the phase that it was cut from, so its values are those of what it became, and its energy for each area isn't that phase's surface energy. "]}, "run_times": ["a search of the faces with the learned potential PET-MAD, 2 runs (60 atoms): 134 to 283 s each on 16 vCPUs (AMD EPYC).", "relaxations with the learned potential PET-MAD, 2 runs (60 atoms): 80 to 91 s each on 8 vCPUs (AMD EPYC).", "a film's PBEsol single point in Quantum ESPRESSO (60 atoms): 539 s on 16 vCPUs (AMD EPYC).", "a crystal's PBEsol single point in Quantum ESPRESSO (12 atoms): 74 s on 8 vCPUs (AMD EPYC)."]}